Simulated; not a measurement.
{"series": "Scattering at the faces of Ir (fcc), with about 16 O atoms on each nm², laid at random and annealed", "what_changes": "the face", "about": "These values are gathered from the members' own records, and the series may have further members that aren't given here. A pair of members is compared in the methods that have both. The methods disagree on it if two put it in opposite orders, each by more than any stated margin, and it's otherwise too close to tell if one is within that margin. Signs are counted likewise. A percentage is null where the mean size is within the margin. Agreement between methods doesn't show that they're right.", "quantities": [{"quantity": "drift_lost", "methods_and_checks": ["Plane-wave PAW DFT in the DFT code gave the probabilities with which the face reflects each Bloch state at the Fermi level of a half-infinite crystal into each other one. Boltzmann's equation then gave what that costs a current along the face, with the crystal's own band velocities and one mean free path for all states. Nothing is fitted. Structures were relaxed in r²SCAN (with rVV10 under a sheet), in cells about 1 nm wide, but for steps and ordered layers. A learned potential first relaxed any defects and roughness, and annealed or melted any cover that was laid at random, which may have ordered. All methods share those structures. Faces and their endings were chosen by their geometry, and not by their energies. drift_lost is 0 for a face that keeps every electron's velocity along it, and 1 for a diffuse one, and it passes 1 where electrons are turned back. One minus it is the specularity that gives a thick film the same resistivity under Fuchs' boundary condition on this crystal's own Fermi surface. That isn't the one that the free-electron formula would fit, nor the share that keeps its wavevector. The added resistivity times the thickness is for one such face on a film that is much thicker than the mean free path, and doesn't depend on that path. Both are means over the current's directions in the face, unless one is named. A point defect's cross-section is the rise in drift_lost over the flat bare face's, times the area for each defect. The atoms are frozen. Left out are roughness on scales beyond the cell, any conduction by surface states or by a covering layer itself, collisions while an electron lingers at the face, and a thin film's own quantised bands. This method missed its lab check. The main method differed from 14 measured rises in resistivity of thin single-crystal films, of 6 elemental metals, by a factor of 1.8 on average (all too low), with a guessed roughness or cover and the other face diffuse. In the one magnet it was over fourfold too low. It differed from 12 measured effects of covering or roughening a face by a factor of 2.0 on average, and on differences between one metal's covers did hardly better than predicting none. Nearly all of those measurements are from one laboratory. No compound has a firm check. Earlier calculations of scattering at faces missed too. For adsorbates in eight small cells, a cutoff of 570 eV, a thicker slab and a denser self-consistent mesh each moved drift_lost by at most 1.5%, four times the summed k-points by at most 3% (but one bare face's by 7%), and a deeper and finer relaxation by at most 6%. Cells 1.5 times as wide moved it by at most 3% for four rough faces and by +13% for an oxidised one, and raised four lone adsorbates' cross-sections by 0 to 23%. A smearing of 0.2 eV can itself change a face's reflections. Quantum wave packets, in tight-binding models fitted to DFT, were run on wide unrelaxed films 4 to 10 nm thick, with a lifetime of 15 fs. Their rise over the bulk's resistivity was the following multiple of this model's for the same finite film: 1.07 to 1.4 for rough Cu(111) and Cu(100), 1.4 to 1.6 for rough Rh(111), 1.6 to 2.4 for rough Mo(100), 0.8 to 0.9 for flat Cu(111), 1.2 to 1.3 for flat Rh(111), and 1.6 to 1.9 for flat Mo(100). On flat Cu(100) they gave a rise of 2 to 4%, where this model gives under 0.5%."], "members": [{"member": "Ir(111)", "note": "Of the 16 atoms that were laid on each sample, only 14 and 12 stayed.", "r²SCAN": 0.904, "PBEsol": 0.907, "LAK": 0.91, "PBEsol+SOC": 0.896}, {"member": "Ir(100)", "r²SCAN": 0.772, "PBEsol": 0.768, "LAK": 0.766, "PBEsol+SOC": 0.794}, {"member": "Ir(110)", "r²SCAN": 0.909, "PBEsol": 0.908, "LAK": 0.931, "PBEsol+SOC": 0.887}], "agreement": {"margin": 0.02, "all methods": {"on_each_member's_sign": {"agree": 3, "disagree": 0}, "on_each_pair's_order": {"agree": 2, "disagree": 0, "too_close_to_tell": 1}}, "PBEsol against r²SCAN": {"on_each_member's_sign": {"agree": 3, "disagree": 0}, "on_each_pair's_order": {"agree": 2, "disagree": 0, "too_close_to_tell": 1}, "mean_difference": -0.000667, "mean_absolute_difference_as_percent_of_the_mean_size": 0.3, "mean_absolute_difference_in_changes_between_members_as_percent_of_their_mean_size": 5.1}, "LAK against r²SCAN": {"on_each_member's_sign": {"agree": 3, "disagree": 0}, "on_each_pair's_order": {"agree": 2, "disagree": 0, "too_close_to_tell": 1}, "mean_difference": 0.00733, "mean_absolute_difference_as_percent_of_the_mean_size": 1.3, "mean_absolute_difference_in_changes_between_members_as_percent_of_their_mean_size": 20.4}, "PBEsol+SOC against r²SCAN": {"on_each_member's_sign": {"agree": 3, "disagree": 0}, "on_each_pair's_order": {"agree": 2, "disagree": 0, "too_close_to_tell": 1}, "mean_difference": -0.00267, "mean_absolute_difference_as_percent_of_the_mean_size": 2.0, "mean_absolute_difference_in_changes_between_members_as_percent_of_their_mean_size": 32.1}}}, {"quantity": "one face's added resistivity times the film's thickness, in µΩ cm nm", "methods_and_checks": ["Plane-wave PAW DFT in the DFT code gave the probabilities with which the face reflects each Bloch state at the Fermi level of a half-infinite crystal into each other one. Boltzmann's equation then gave what that costs a current along the face, with the crystal's own band velocities and one mean free path for all states. Nothing is fitted. Structures were relaxed in r²SCAN (with rVV10 under a sheet), in cells about 1 nm wide, but for steps and ordered layers. A learned potential first relaxed any defects and roughness, and annealed or melted any cover that was laid at random, which may have ordered. All methods share those structures. Faces and their endings were chosen by their geometry, and not by their energies. drift_lost is 0 for a face that keeps every electron's velocity along it, and 1 for a diffuse one, and it passes 1 where electrons are turned back. One minus it is the specularity that gives a thick film the same resistivity under Fuchs' boundary condition on this crystal's own Fermi surface. That isn't the one that the free-electron formula would fit, nor the share that keeps its wavevector. The added resistivity times the thickness is for one such face on a film that is much thicker than the mean free path, and doesn't depend on that path. Both are means over the current's directions in the face, unless one is named. A point defect's cross-section is the rise in drift_lost over the flat bare face's, times the area for each defect. The atoms are frozen. Left out are roughness on scales beyond the cell, any conduction by surface states or by a covering layer itself, collisions while an electron lingers at the face, and a thin film's own quantised bands. This method missed its lab check. The main method differed from 14 measured rises in resistivity of thin single-crystal films, of 6 elemental metals, by a factor of 1.8 on average (all too low), with a guessed roughness or cover and the other face diffuse. In the one magnet it was over fourfold too low. It differed from 12 measured effects of covering or roughening a face by a factor of 2.0 on average, and on differences between one metal's covers did hardly better than predicting none. Nearly all of those measurements are from one laboratory. No compound has a firm check. Earlier calculations of scattering at faces missed too. For adsorbates in eight small cells, a cutoff of 570 eV, a thicker slab and a denser self-consistent mesh each moved drift_lost by at most 1.5%, four times the summed k-points by at most 3% (but one bare face's by 7%), and a deeper and finer relaxation by at most 6%. Cells 1.5 times as wide moved it by at most 3% for four rough faces and by +13% for an oxidised one, and raised four lone adsorbates' cross-sections by 0 to 23%. A smearing of 0.2 eV can itself change a face's reflections. Quantum wave packets, in tight-binding models fitted to DFT, were run on wide unrelaxed films 4 to 10 nm thick, with a lifetime of 15 fs. Their rise over the bulk's resistivity was the following multiple of this model's for the same finite film: 1.07 to 1.4 for rough Cu(111) and Cu(100), 1.4 to 1.6 for rough Rh(111), 1.6 to 2.4 for rough Mo(100), 0.8 to 0.9 for flat Cu(111), 1.2 to 1.3 for flat Rh(111), and 1.6 to 1.9 for flat Mo(100). On flat Cu(100) they gave a rise of 2 to 4%, where this model gives under 0.5%."], "members": [{"member": "Ir(111)", "note": "Of the 16 atoms that were laid on each sample, only 14 and 12 stayed.", "r²SCAN": 5.3, "PBEsol": 5.33, "LAK": 5.38, "PBEsol+SOC": 5.58}, {"member": "Ir(100)", "r²SCAN": 5.72, "PBEsol": 5.64, "LAK": 5.75, "PBEsol+SOC": 6.1}, {"member": "Ir(110)", "r²SCAN": 6.35, "PBEsol": 6.3, "LAK": 6.6, "PBEsol+SOC": 6.52}], "agreement": {"margin": 0.3, "all methods": {"on_each_member's_sign": {"agree": 3, "disagree": 0}, "on_each_pair's_order": {"agree": 3, "disagree": 0}}, "PBEsol against r²SCAN": {"on_each_member's_sign": {"agree": 3, "disagree": 0}, "on_each_pair's_order": {"agree": 3, "disagree": 0}, "mean_difference": -0.0333, "mean_absolute_difference_as_percent_of_the_mean_size": 0.9, "mean_absolute_difference_in_changes_between_members_as_percent_of_their_mean_size": 10.5}, "LAK against r²SCAN": {"on_each_member's_sign": {"agree": 3, "disagree": 0}, "on_each_pair's_order": {"agree": 3, "disagree": 0}, "mean_difference": 0.12, "mean_absolute_difference_as_percent_of_the_mean_size": 2.1, "mean_absolute_difference_in_changes_between_members_as_percent_of_their_mean_size": 21.0}, "PBEsol+SOC against r²SCAN": {"on_each_member's_sign": {"agree": 3, "disagree": 0}, "on_each_pair's_order": {"agree": 3, "disagree": 0}, "mean_difference": 0.277, "mean_absolute_difference_as_percent_of_the_mean_size": 4.8, "mean_absolute_difference_in_changes_between_members_as_percent_of_their_mean_size": 20.0}}}]}